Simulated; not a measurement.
{"formula": "Zr23S32", "space_group": "P1", "property": "surface energy and work function", "of": {"face": "(0 0 1)", "terminations": ["Zr3S4, with ZrS4 at 2.59 Å beneath it as cut", "Zr2S4, with 2 Zr at 2.46 Å beneath it as cut"]}, "method": {"name": "r²SCAN on a slab", "program": "dft", "known_error": "In our r²SCAN tests, work functions were 0.2 eV too low on average and up to 0.7 (37 faces of 16 crystals), and five elements' mean surface energies within 21% of measurement; compounds' are untested."}, "notes": ["The surface stress is rough: in our test on one face of a metal, it went from 0.8 to 1.9 N/m with the mesh and the thickness.", "The cut breaks 9.3 Zr–S (2.49 to 2.72 Å) bonds per nm², for the two new faces together.", "The slab's two sides differ, so its energy and stress are their means, and any pair of numbers is in the order of the terminations.", "The slab is bare and stoichiometric. A learned potential (PET-OMat) chose its cut and starting positions, from which r²SCAN relaxed it, with its middle held. A reconstruction may have been missed, and no other thickness was tried."], "caution": "The crystal's structure or ground state is in some doubt; see the notes after the results.", "values": {"mean_surface_energy_J_per_m2": 0.61, "work_function_eV": [3.51, 4.86], "mean_tensile_surface_stress_averaged_over_directions_N_per_m": 1.0, "outer_atoms_move_out_from_slab_middle_A": [{"Zr": {"least": -0.38, "greatest": -0.24}, "S": {"least": 0.08, "greatest": 0.35}}, {"S": {"least": -0.02, "greatest": 0.64}, "Zr": -0.07}]}, "structure": {"cell": {"a": 7.309, "b": 7.325, "c": 20.822, "alpha": 89.9, "beta": 90.27, "gamma": 90.64}, "sites": [["Zr", "1a", 0, 0, 0], ["Zr", "1a", 0.056, 0.4905, -0.0084], ["Zr", "1a", 0.0212, 0.9917, 0.2398], ["Zr", "1a", 0.0232, 0.4699, 0.5052], ["Zr", "1a", 0.0108, 0.9883, 0.499], ["Zr", "1a", 0.0337, 0.4809, 0.2435], ["Zr", "1a", 0.0391, 0.4952, 0.749], ["Zr", "1a", 0.2619, 0.2396, 0.1272], ["Zr", "1a", 0.2528, 0.2456, 0.6163], ["Zr", "1a", 0.2829, 0.7346, 0.872], ["Zr", "1a", 0.2924, 0.7278, 0.3696], ["Zr", "1a", 0.2823, 0.2558, 0.3664], ["Zr", "1a", 0.5209, 0.9778, 0.7512], ["Zr", "1a", 0.5119, 0.5068, 0.752], ["Zr", "1a", 0.5541, 0.9899, 0.9934], ["Zr", "1a", 0.547, 0.9878, 0.5028], ["Zr", "1a", 0.4952, 0.502, 0.9915], ["Zr", "1a", 0.7652, 0.7416, 0.371], ["Zr", "1a", 0.7814, 0.245, 0.6187], ["Zr", "1a", 0.7889, 0.2263, 0.8765], ["Zr", "1a", 0.7811, 0.7549, 0.1265], ["Zr", "1a", 0.7728, 0.7603, 0.6146], ["Zr", "1a", 0.7983, 0.2146, 0.1203], ["S", "1a", 0.0254, 0.4929, 0.8709], ["S", "1a", 0.0264, 0.9895, 0.8768], ["S", "1a", 0.0263, 0.9903, 0.6233], ["S", "1a", 0.0272, 0.5113, 0.6256], ["S", "1a", 0.0314, 0.4996, 0.1198], ["S", "1a", 0.052, 0.9656, 0.1214], ["S", "1a", 0.2736, 0.2399, 0.7443], ["S", "1a", 0.2696, 0.7409, 0.2492], ["S", "1a", 0.2626, 0.7547, 0.7455], ["S", "1a", 0.2728, 0.7645, -0.0007], ["S", "1a", 0.2816, 0.2258, 0.9969], ["S", "1a", 0.269, 0.7428, 0.4954], ["S", "1a", 0.2831, 0.2356, 0.493], ["S", "1a", 0.2907, 0.2362, 0.2471], ["S", "1a", 0.5126, 0.9954, 0.6255], ["S", "1a", 0.5242, 0.9886, 0.119], ["S", "1a", 0.5362, 0.4798, 0.1171], ["S", "1a", 0.5238, 0.4921, 0.6245], ["S", "1a", 0.53, 0.4883, 0.8716], ["S", "1a", 0.5256, 0.9931, 0.8715], ["S", "1a", 0.5335, 0.4853, 0.3708], ["S", "1a", 0.5286, -0.0064, 0.3748], ["S", "1a", 0.771, 0.7344, 0.2479], ["S", "1a", 0.7685, 0.719, 0.4935], ["S", "1a", 0.7686, 0.2448, 0.4947], ["S", "1a", 0.773, 0.2678, -0.0016], ["S", "1a", 0.7779, 0.7239, 0.9964], ["S", "1a", 0.7824, 0.24, 0.2435], ["S", "1a", 0.777, 0.7448, 0.7437], ["S", "1a", 0.7723, 0.2445, 0.7471], ["S", "1a", 1.021, 0.4872, 0.3723], ["S", "1a", 1.0305, -0.0104, 0.3704]], "relaxed_in": "r²SCAN", "starting_structure": "a calculated one from the Materials Project", "slab": {"atoms": 55, "thickness_A": 20.8, "surface_cell": {"a": 7.32, "b": 7.31, "gamma": 89.4}}}, "ground_state": {"method": "r²SCAN", "program": "dft", "energy_above_hull_meV_per_atom": 58, "magnetic_order": "none"}, "notes_on_the_results": {"notes": ["Another cut of this face gives 0.53 J/m², as the mean of its two sides.", "The remaining notes are on the crystal's structure and ground state.", "The crystal's relaxation moved far from the starting structure."]}, "run_times": {"this_property": ["The learned potential PET-OMat, first guess at the structure, which DFT may not use (55 atoms): 11 s on 4 vCPUs (Intel Xeon).", "The learned potential PET-OMat, screening and relaxations of candidate slabs, 4 runs: from 79 s (at most 112 atoms, 1 face) to 8.1 min (at most 112 atoms, 13 faces) on 16 vCPUs, summing to 12 min.", "r²SCAN relaxation in a fixed cell (55 atoms, 25 k-points, cell with vacuum, 8 steps): 7 s on one H100 GPU.", "r²SCAN relaxation in a fixed cell, 3 runs (cell with vacuum): from 1.9 min (55 atoms, 25 k-points, 7 steps) to 9.8 min (110 atoms, 10 k-points, 7 steps) on 16 vCPUs (Intel Xeon), summing to 17 min.", "r²SCAN single point, 7 runs: from 79 s (55 atoms, 64 k-points, cell with vacuum) to 9.6 min (55 atoms, 216 k-points) on 16 vCPUs, summing to 42 min.", "Together these used 19 vCPU-hours and 7 s of an H100.", "These runs were for 4 cuts of its faces together."]}}